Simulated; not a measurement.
{"material": "amorphous SiO₂/largely crystalline HfO₂ with an oxide layer of 50% B and 50% Dy", "family": "dipole layers between amorphous silica and largely crystalline hafnia", "design": {"dopant": "B", "codopant": "Dy", "share": 50}, "added_cations_1e14_per_cm2": {"B": 3.63, "Dy": 3.63}, "method": "Learned potentials made this structure. NEP89 quenched the two films, and PET-MAD relaxed them, and then, with every mass set to 25 u, melted the middle of the stack at 5000 K, held it at 3200 K for 4.5 ps, cooled it to 1400 K in 9 ps and then to 100 K, and relaxed it. r²SCAN in our DFT code at 500 eV (PAW, Γ point, dipole correction) then relaxed it for up to 12 steps, towards 0.12 eV/Å. Atoms tagged 0 stayed where the potentials put them, and those tagged 2 moved as one body. The undoped stacks' and crystalline oxides' values were calculated beforehand in our DFT code, with the same PAW files. A threshold shift is the vacuum step of a blank, which is the same stack with a layer of HfO₂, less this stack's. The learned potential is poor for open 4f shells, so it melted Y in place of Dy, and only the DFT relaxation tells the two apart. There Dy is trivalent, with its 4f electrons held in the core, so their levels are left out of the gap.", "check_against_measurements": "This method missed its check: for six elements, differences between mean shifts were 0.32 V off, where 0.25 was allowed and predicting no change gives 0.44. That supports a large change's direction, and not its size. The other quantities are unchecked. No measured shift was compared for B. Measured with Dy alone, in other stacks: about −0.25 V from a 1 nm cap, of which an unknown share reached the interface (Van Elshocht et al., Journal of Vacuum Science and Technology B 27, 209, 2009).", "limits": "There is no silicon channel, gate metal or fixed charge, and the layer was put at the interface by hand. The potentials have no explicit long-range electrostatics. PET-MAD's energies favour large dipoles more than r²SCAN's do, so it probably exaggerates differences between layers. The slab's free faces can set its gap. The melt's height is fixed by an assumed volume for each oxide, which the added thickness mostly repeats.", "note": "This is one small glass. Its step scatters from glass to glass by 0.6 to 1.2 V, depending on the layer, so only the mean of many is a prediction. A state's shares are as our DFT code divides it among the atoms, and another division would give other shares.", "caution": "Some of these results are doubtful; see the notes after them.", "zero_of_the_shifts": "The blank only adds HfO₂ to HfO₂, which should shift nothing, yet its vacuum step lies 0.26 ± 0.05 V from that of the stack with no layer, for an unknown cause. So the zero of these shifts is unsure by about that much, and those from the blank were mostly more negative than the measured ones.", "threshold_shift_of_all_cells_V": {"mean": -0.361, "standard_error": 0.077, "cells": 128, "mean_from_the_stack_with_no_layer": -0.097}, "r2SCAN": {"vacuum_step_hafnia_less_silica_eV": -1.759, "slab_gap_eV": 4.147, "highest_filled_state_shares": {"O": 0.94, "Si": 0.02, "Hf": 0.0, "B": 0.02, "Dy": 0.02}, "lowest_empty_state_shares": {"O": 0.4, "Si": 0.0, "Hf": 0.6, "B": 0.0, "Dy": 0.0}, "threshold_shift_V": 0.057, "largest_force_left_eV_per_angstrom": 0.069, "dopants": {"B": {"effective_coordination_number": 3.17, "oxygen_bond_angstrom": 1.392, "share_of_its_oxygens_on_Si": 0.38, "share_of_its_oxygens_on_Hf": 0.46}, "Dy": {"effective_coordination_number": 5.31, "oxygen_bond_angstrom": 2.282, "share_of_its_oxygens_on_Si": 0.39, "share_of_its_oxygens_on_Hf": 0.74}}, "Si_O_Si_bridges": 41, "oxygens_on_one_Si": 14, "O_O_bonds": 0}, "structure_from_the_learned_potentials": {"cell_angstrom": [10.5, 10.5, 29.0], "elements": "O O O O O Si Si Si Si O Si Si O O O O O O O O Si Si O O Si Si O O O O Si O O Si Si O O Si O O Si Si Si Si O Si O O O O O O Si Si O O O Si O O O O O Si O O O O O Si O O Hf O Hf Hf Hf Hf O O O O O O O O O O O Hf O O O O O O O O O O O O O O Hf Hf Hf O O O O O Hf Hf Hf O O O O O Hf Hf Hf Hf Hf Hf O Hf O Hf Hf O O O O O Hf Hf O O Hf O O O O B O Dy O O B O O O O Dy O O O Dy B O B Dy", "tags": "01101001111001001110010101100011110000111111101110000111000000000011100122111121112121122122212112121221121221212121121212212222112211112122211211111111111111111111", "positions_angstrom": [[1.5, 6.109, 8.656], [9.477, 0.69, 14.875], [1.313, 8.069, 14.651], [9.453, 1.032, 5.329], [10.256, 6.924, 12.837], [4.208, 8.184, 6.334], [9.647, 2.476, 6.124], [7.39, 4.932, 13.887], [0.809, 8.12, 13.13], [3.298, 9.224, 10.019], [8.869, 4.309, 9.008], [3.072, 6.487, 8.522], [7.533, 4.379, 8.025], [0.392, 2.758, 16.177], [8.498, 3.562, 5.71], [2.8, 2.696, 7.648], [2.59, 1.761, 10.046], [2.635, 1.545, 12.534], [4.694, 8.411, 12.055], [9.347, 2.106, 7.687], [7.524, 4.675, 6.439], [0.384, 1.249, 15.561], [7.769, 8.031, 7.768], [4.651, 2.9, 11.679], [6.704, 9.218, 7.797], [10.448, 5.982, 8.466], [4.398, 7.947, 14.616], [3.265, 4.152, 5.564], [8.193, 6.123, 6.054], [9.105, 8.671, 5.528], [3.639, 1.687, 11.301], [8.952, 3.232, 10.219], [9.041, 0.66, 9.848], [8.574, 1.797, 10.917], [9.963, 10.041, 5.84], [0.976, 9.902, 5.321], [5.645, 8.907, 6.612], [2.952, 1.328, 8.512], [7.004, 1.938, 11.219], [4.692, 0.405, 11.226], [5.096, 6.518, 14.846], [3.394, 8.018, 11.14], [9.197, 10.488, 13.343], [6.025, 2.386, 12.442], [10.119, 4.468, 7.922], [2.338, 2.895, 6.091], [9.203, 1.268, 12.326], [3.516, 6.724, 10.106], [6.334, 6.174, 13.801], [3.351, 7.867, 7.687], [0.69, 3.065, 5.959], [9.98, 10.101, 7.462], [4.397, 5.188, 6.202], [4.674, 10.046, 9.816], [5.925, 9.196, 9.26], [5.751, 1.173, 13.464], [5.934, 4.643, 5.999], [2.359, 10.478, 5.936], [3.961, 5.355, 7.77], [3.424, 9.337, 5.514], [2.252, 0.192, 7.568], [2.692, 1.472, 5.341], [4.458, 0.77, 8.776], [8.807, 7.499, 6.661], [10.143, 7.243, 7.524], [4.354, 6.725, 5.587], [10.436, 9.524, 12.933], [9.304, 5.798, 9.654], [6.662, 3.62, 13.289], [9.003, 0.622, 8.244], [7.481, 0.161, 7.814], [2.021, 8.023, 12.025], [3.932, 5.004, 23.25], [5.082, 3.252, 23.675], [8.029, 8.535, 19.515], [5.293, 9.702, 13.606], [0.114, 6.638, 18.236], [0.195, 10.101, 18.501], [10.332, 3.262, 23.679], [4.071, 10.322, 19.452], [4.02, 6.881, 19.787], [1.622, 3.294, 19.998], [2.64, 3.26, 23.626], [9.818, 4.539, 18.875], [5.403, 5.004, 21.861], [9.225, 6.852, 19.656], [9.198, 6.018, 16.72], [5.402, 8.505, 21.859], [10.329, 10.261, 23.674], [5.338, 10.327, 17.717], [7.887, 10.26, 23.625], [7.929, 8.509, 21.667], [5.403, 1.507, 21.856], [9.226, 10.131, 19.905], [2.638, 10.257, 23.622], [6.7, 10.276, 20.017], [4.812, 1.929, 17.886], [2.682, 1.512, 21.667], [1.524, 10.159, 19.989], [2.68, 8.511, 21.662], [9.397, 8.646, 17.815], [5.08, 10.256, 23.672], [5.077, 6.754, 23.674], [9.88, 1.611, 18.586], [5.432, 6.901, 18.224], [1.268, 10.262, 22.149], [3.412, 1.804, 19.719], [7.931, 5.008, 21.67], [10.328, 6.758, 23.675], [4.138, 8.432, 17.717], [7.886, 6.762, 23.625], [6.726, 8.573, 17.951], [6.521, 3.256, 22.15], [7.989, 1.285, 19.48], [1.271, 3.262, 22.151], [1.528, 1.246, 14.462], [6.72, 6.719, 19.918], [7.932, 1.511, 21.668], [3.588, 0.375, 16.678], [7.89, 3.26, 23.626], [3.007, 5.074, 19.541], [3.93, 8.505, 23.248], [9.18, 8.509, 23.253], [8.066, 5.038, 19.62], [6.517, 6.756, 22.15], [9.184, 5.008, 23.254], [2.636, 6.761, 23.618], [3.936, 1.506, 23.25], [1.455, 6.63, 19.921], [0.602, 3.159, 18.231], [6.519, 10.257, 22.149], [0.152, 8.511, 21.863], [7.34, 0.68, 17.619], [7.262, 3.178, 19.906], [1.468, 8.351, 17.985], [7.236, 5.043, 17.753], [9.184, 1.511, 23.254], [2.905, 8.579, 19.498], [0.154, 1.515, 21.863], [2.681, 5.006, 21.665], [1.266, 6.76, 22.146], [1.558, 5.051, 17.643], [5.87, 9.861, 15.677], [0.152, 5.01, 21.861], [7.552, 4.592, 15.522], [2.543, 0.829, 13.662], [0.726, 0.084, 16.618], [7.944, 9.641, 16.078], [4.085, 5.237, 14.992], [3.351, 10.279, 13.985], [3.526, 1.765, 17.006], [3.526, 2.79, 16.015], [2.384, 2.003, 17.984], [5.84, 6.529, 16.284], [7.819, 9.701, 13.719], [5.348, 3.941, 16.568], [0.599, 5.027, 14.034], [8.827, 5.145, 13.262], [4.21, 3.51, 20.053], [2.739, 9.004, 15.892], [10.113, 5.686, 13.401], [4.344, 5.154, 17.979], [8.07, 5.3, 16.638], [2.043, 4.4, 15.413]]}, "structure_after_r2SCAN": {"cell_angstrom": [10.5, 10.5, 29.0], "elements": "O O O O O Si Si Si Si O Si Si O O O O O O O O Si Si O O Si Si O O O O Si O O Si Si O O Si O O Si Si Si Si O Si O O O O O O Si Si O O O Si O O O O O Si O O O O O Si O O Hf O Hf Hf Hf Hf O O O O O O O O O O O Hf O O O O O O O O O O O O O O Hf Hf Hf O O O O O Hf Hf Hf O O O O O Hf Hf Hf Hf Hf Hf O Hf O Hf Hf O O O O O Hf Hf O O Hf O O O O B O Dy O O B O O O O Dy O O O Dy B O B Dy", "tags": "01101001111001001110010101100011110000111111101110000111000000000011100122111121112121122122212112121221121221212121121212212222112211112122211211111111111111111111", "positions_angstrom": [[1.5, 6.109, 8.656], [9.286, 0.367, 14.706], [0.999, 8.07, 14.411], [9.453, 1.032, 5.329], [10.281, 6.767, 12.454], [4.208, 8.184, 6.334], [9.647, 2.476, 6.124], [7.32, 4.842, 13.602], [0.643, 8.068, 12.854], [3.262, 9.206, 9.926], [8.857, 4.324, 9.012], [3.072, 6.487, 8.522], [7.533, 4.379, 8.025], [0.274, 2.483, 15.831], [8.498, 3.562, 5.71], [2.8, 2.696, 7.648], [2.509, 1.695, 10.04], [2.692, 1.694, 12.604], [4.692, 8.373, 11.904], [9.347, 2.106, 7.687], [7.524, 4.675, 6.439], [0.226, 0.95, 15.286], [7.769, 8.031, 7.768], [4.644, 2.879, 11.452], [6.704, 9.218, 7.797], [10.445, 5.985, 8.475], [4.171, 7.686, 14.35], [3.265, 4.152, 5.564], [8.193, 6.123, 6.054], [9.105, 8.671, 5.528], [3.574, 1.688, 11.27], [8.883, 3.232, 10.215], [9.112, 0.641, 9.835], [8.515, 1.765, 10.838], [9.963, 10.041, 5.84], [0.976, 9.902, 5.321], [5.645, 8.907, 6.612], [2.952, 1.328, 8.512], [6.913, 1.733, 10.96], [4.578, 0.35, 11.238], [4.932, 6.294, 14.546], [3.356, 8.012, 11.053], [8.982, 10.343, 13.117], [6.0, 2.301, 12.19], [10.124, 4.464, 7.942], [2.338, 2.895, 6.091], [9.036, 1.257, 12.295], [3.513, 6.688, 10.091], [6.206, 6.028, 13.52], [3.351, 7.867, 7.687], [0.69, 3.065, 5.959], [9.98, 10.101, 7.462], [4.397, 5.188, 6.202], [4.645, 10.022, 9.796], [5.918, 9.196, 9.253], [5.73, 1.195, 13.335], [5.934, 4.643, 5.999], [2.359, 10.478, 5.936], [3.961, 5.355, 7.77], [3.424, 9.337, 5.514], [2.252, 0.192, 7.568], [2.692, 1.472, 5.341], [4.458, 0.77, 8.776], [8.807, 7.499, 6.661], [10.143, 7.243, 7.524], [4.354, 6.725, 5.587], [10.149, 9.37, 12.57], [9.291, 5.806, 9.652], [6.747, 3.551, 12.863], [9.003, 0.622, 8.244], [7.481, 0.161, 7.814], [1.97, 8.084, 11.896], [3.754, 4.716, 22.928], [4.904, 2.965, 23.352], [7.859, 8.258, 19.202], [5.29, 9.69, 13.389], [-0.04, 6.356, 17.923], [0.018, 9.817, 18.215], [10.154, 2.975, 23.356], [3.9, 10.047, 19.179], [3.841, 6.594, 19.476], [1.442, 2.999, 19.676], [2.462, 2.973, 23.303], [9.672, 4.275, 18.551], [5.225, 4.717, 21.538], [9.065, 6.584, 19.338], [9.024, 5.782, 16.43], [5.224, 8.218, 21.536], [10.151, 9.974, 23.351], [5.18, 10.064, 17.473], [7.709, 9.972, 23.302], [7.751, 8.222, 21.344], [5.225, 1.22, 21.533], [9.05, 9.857, 19.618], [2.459, 9.97, 23.299], [6.522, 10.009, 19.677], [4.685, 1.677, 17.595], [2.503, 1.225, 21.344], [1.361, 9.892, 19.68], [2.502, 8.224, 21.339], [9.201, 8.398, 17.505], [4.901, 9.969, 23.349], [4.899, 6.467, 23.351], [9.716, 1.351, 18.295], [5.248, 6.63, 17.917], [1.09, 9.975, 21.826], [3.239, 1.539, 19.407], [7.752, 4.721, 21.347], [10.15, 6.471, 23.352], [3.966, 8.169, 17.431], [7.707, 6.475, 23.302], [6.549, 8.301, 17.647], [6.343, 2.969, 21.826], [7.837, 1.02, 19.164], [1.093, 2.975, 21.828], [1.252, 0.789, 14.092], [6.554, 6.435, 19.596], [7.754, 1.224, 21.345], [3.436, 0.115, 16.438], [7.711, 2.972, 23.303], [2.841, 4.792, 19.218], [3.752, 8.218, 22.925], [9.002, 8.222, 22.93], [7.918, 4.765, 19.3], [6.339, 6.469, 21.827], [9.005, 4.721, 22.931], [2.458, 6.474, 23.295], [3.757, 1.218, 22.927], [1.279, 6.316, 19.608], [0.442, 2.885, 17.898], [6.34, 9.97, 21.826], [-0.026, 8.224, 21.54], [7.205, 0.399, 17.314], [7.117, 2.906, 19.593], [1.284, 8.074, 17.704], [7.079, 4.755, 17.444], [9.006, 1.224, 22.931], [2.736, 8.307, 19.184], [-0.025, 1.228, 21.54], [2.503, 4.719, 21.342], [1.088, 6.473, 21.823], [1.406, 4.773, 17.297], [5.704, 9.613, 15.42], [-0.027, 4.723, 21.538], [7.396, 4.381, 15.209], [2.472, 0.707, 13.505], [0.624, -0.122, 16.404], [7.785, 9.346, 15.845], [3.985, 4.952, 14.674], [3.313, 10.181, 13.769], [3.407, 1.513, 16.708], [3.427, 2.483, 15.668], [2.265, 1.816, 17.657], [5.674, 6.278, 15.991], [7.565, 9.581, 13.416], [5.221, 3.676, 16.235], [0.56, 4.903, 13.748], [8.772, 5.15, 13.086], [4.034, 3.235, 19.769], [2.628, 8.79, 15.556], [10.09, 5.588, 13.121], [4.187, 4.862, 17.663], [7.907, 5.05, 16.34], [1.947, 4.106, 15.093]]}, "notes_on_the_results": {"known_limit": "Where our DFT code holds a lanthanide's 4f shell in the core, it uses pslibrary's PAW files with an added f projector. That projector was set by agreement with VASP, so a repeat in VASP isn't wholly independent. "}, "run_times": ["melt and quench of 2 cells with the learned potential PET-MAD, 64 runs (164 atoms): 2,063 to 5,415 s each on 4 vCPUs (AMD EPYC, Intel Xeon).", "r²SCAN relaxation in our DFT code, 128 runs (164 atoms): 121 to 945 s each on 16 vCPUs (AMD EPYC, Intel Xeon).", "HSE06 single point in our DFT code, 4 runs (164 atoms): 488 to 1,310 s each on 16 vCPUs (AMD EPYC, Intel Xeon)."]}